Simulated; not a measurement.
{"formula": "HgZn2Te3", "space_group": "Cc", "property": "point defect", "of": {"defect": "Al on Zn's site", "site": ["Zn", "4a", 0.0018, 0.417, 0.0013]}, "method": {"name": "HSE06 supercell at one k-point, with the atoms held where r²SCAN+rVV10 left them after a search in PBEsol, and corrected for its size", "program": "VASP 6.6.1, with our DFT code for the band gap and the permittivities, and pydefect 0.10.1 for the correction"}, "notes": ["Charges from +1 to −1 were calculated, in a supercell of 48 atoms whose images lie 11.6 Å apart. There, at one mean-value k-point, away from Γ, VASP relaxed eleven defect structures with PBEsol, and then, with r²SCAN+rVV10, the best at each charge that the defect held. A relaxation stops, often at its first step in the second functional, once it is predicted to gain under 4 meV more in the first or 8 meV in the second, and that gain is counted. One that runs out of steps may have up to 50 meV left. The size correction (after Kumagai and Oba) uses a static permittivity of 13.3 to 13.6 by axis. Of two sites it is on the one that is lowest at a charge of +1, by 0.01 eV in PBEsol. Its other charges were started only there, and on another site its levels may differ.", "Only the nearest neighbours are listed, so longer bonds may be left out.", "A shallow level's depth isn't the hybrid's own, since the model takes its mass and permittivity from the study in r²SCAN.", "The remaining notes are on the crystal's structure and ground state.", "Without spin–orbit coupling, a narrow gap in r²SCAN+rVV10 of a compound of Sb, Te, Hg or Tl can be too wide as well as too narrow.", "With spin–orbit coupling a gap in r²SCAN+rVV10 is usually too narrow, so it needn't be nearer the real one than the gap without."], "caution": "Some of these results are doubtful; see the notes after them.", "values": {"host_band_gap_eV": 1.44, "stable_charges": [1, 0], "transition_levels": [{"charges": "+1/0", "above_valence_band_eV": 1.44, "below_conduction_band_eV": 0.0, "kind": "shallow donor"}]}, "structure": {"cell": {"a": 7.609, "b": 13.22, "c": 7.603, "beta": 109.23}, "sites": [["Hg", "4a", 0, 0.0868, 0], ["Zn", "4a", 0.0021, 0.2538, 0.5027], ["Zn", "4a", 0.0018, 0.417, 0.0013], ["Te", "4a", 0.1088, 0.418, 0.3689], ["Te", "4a", 0.1344, 0.2604, 0.871], ["Te", "4a", 0.1372, 0.0925, 0.3911]], "relaxed_in": "r²SCAN+rVV10", "starting_structure": "a calculated one from the Alexandria database"}, "ground_state": {"method": "r²SCAN+rVV10", "program": "our DFT code", "energy_above_hull_meV_per_atom": 4, "magnetic_order": "none"}, "notes_on_the_results": {"notes": ["VASP then ran HSE06 on two of the defect's structures and on the perfect cell, with the atoms held. Those are the states that were stable in r²SCAN or might become so, and the hybrid hasn't tested any other charge. The valence-band top is the perfect cell's highest level, moved by r²SCAN's step from its k-point to the true top, and the gap of 1.4 eV is HSE06's by our DFT code. These values leave out spin–orbit coupling, which narrows the ground state's gap by 0.26 eV.", "As the Fermi level rises through the gap, the defect's charge goes from +1 to 0. (+1/0) is shallow: no deeper state of its electron was found, and a hydrogen-like model with a calculated band mass of 0.095 free-electron masses binds it by under 0.01 eV. No negative state was found to be stable in the gap.", "Counting from the valence-band top, the study from r²SCAN+rVV10's energies, in the same gap, has (+1/0) shallow, under 0.01 eV from the conduction-band bottom by a hydrogen-like model.", "At a charge of +1, it has 4 Te at 2.63 to 2.66 Å, where Zn had 4 Te at 2.64 Å.", "In HSE06 some of the charge is in a band at a charge of 0, so that state is left out.", "At a charge of −1 the extra electrons spread widely from each of the search's usual starting structures that settled in PBEsol, whose conduction band lies too low. So four distorted starting structures were relaxed again at a k-point where that band lies 0.16 eV higher. None gave a settled structure with those electrons localised in the gap. A DX centre isn't ruled out.", "These further numbers aren't settled. A state at a charge of 0 isn't counted, since some of the charge is in a band. If it is counted, then by HSE06's own states, at +1 and 0, (+1/0) lies 0.64 eV inside the conduction band. The energy of so spread an electron depends on the cell. At its one k-point, the perfect crystal's lowest empty level lies 0.90 eV above the conduction-band bottom, and the electron gains up to 0.09 eV by exchange with itself."], "on_the_method": {"known_error": "Twenty donors' levels were 0.13 eV from measured ones on average, but the eight deeper than 0.1 eV were 0.3 off and the worst 1.2."}}, "run_times": {"this_property": ["Our DFT code, r²SCAN single point, 2 runs (12 atoms): 9 s (3×3×3 k-mesh) and 48 s (5×5×5 k-mesh) on 4 vCPUs.", "Our DFT code, r²SCAN single point with band energies (12 atoms, 4×4×4 k-mesh, bands at 94 k-points): 43 s on 4 vCPUs (Intel Xeon 6975P-C).", "Our DFT code, r²SCAN single point with band energies (12 atoms, 4×4×4 k-mesh, bands at 5 k-points): 3 s on one H100 GPU.", "Our DFT code, HSE06 single point (12 atoms, 36 k-points): 3.5 min on 16 vCPUs (Intel Xeon).", "Our DFT code, r²SCAN single point with band energies (12 atoms, 4×4×4 k-mesh, bands at 4 k-points): 14 s on 4 vCPUs (AMD EPYC 9R45).", "Our DFT code, r²SCAN DFPT Γ-point phonons, permittivity and Born charges with their ground state (12 atoms, 4×4×4 k-mesh, further k-points of its own for the field's response): 18 min on 4 vCPUs (Intel Xeon 6975P-C).", "pydefect, finite-size charge corrections, 11 runs: 2 s each on 4 vCPUs (AMD EPYC), summing to 22 s.", "Its runs, timed or not, include those on the perfect crystal, and the semilocal search for the defect's structures."]}}